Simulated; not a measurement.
{"formula": "Y2MnCrO6", "space_group": "P2_1/c", "property": "effective masses", "method": {"name": "r²SCAN+U without spin–orbit coupling or phonons, as the bare bands' conductivity masses, averaged over each edge's carriers at 300 K", "program": "The DFT code and BoltzTraP2 26.3.1", "known_error": "We have no test on magnets or on bands as narrow as its electrons', whose masses depend strongly on the functional and the U, and whose real carriers often hop as small polarons."}, "notes": ["A carrier's mass is the harmonic mean over directions.", "The distance to the next band is the least at one k-point, among the states within 0.1 eV of the edge.", "The moments are held in their order, which a real crystal may have lost at 300 K. Another order, even of nearly the same energy, can halve or double a heavy mass.", "Values are capped at 50 mₑ. A heavier mass is only rough, and the interpolation's noise can make it far too light.", "These masses can depend strongly on the U, and with the same U two codes differed by a quarter in one of our tests. Real carriers in such a crystal may hop as small polarons, which are left out.", "The remaining notes are on the crystal's structure and ground state.", "In our tests on oxides, the gap in r²SCAN with a U missed measured ones by 0.5 eV on average, and was about as often too wide as too narrow.", "r²SCAN+U can choose the wrong magnetic order, or give one to a crystal that really has none."], "caution": "Some of these results are doubtful; see the notes after them.", "structure": {"cell": {"a": 5.291, "b": 5.679, "c": 9.047, "beta": 125.21}, "sites": [["Y", "4e", 0.2696, 0.074, 0.7506], ["Mn", "2a", 0, 0, 0], ["Cr", "2d", 0.5, 0, 0.5], ["O", "4e", 0.1359, 0.0372, 0.2445], ["O", "4e", 0.2535, 0.6838, 0.0568], ["O", "4e", 0.3649, 0.1953, 0.0524]], "relaxed_in": "r²SCAN+U (U = 1.7 eV on Mn and 1 eV on Cr)", "starting_structure": "a calculated one from the Materials Project"}, "values": {"electron_mass_mₑ": 3.8, "electron_masses_by_direction_mₑ": {"along b": 2.5, "at 3° from a": 3.2, "at 3° from the normal to the ab plane": 14}, "electron_density_of_states_mass_mₑ": 4.5, "effective_density_of_conduction_states_at_300_K_per_cm3": 2.4e+20, "distance_to_the_next_conduction_band_of_its_spin_eV": 0.0, "hole_mass_mₑ": 2.8, "hole_masses_by_direction_mₑ": {"along b": 1.7, "along a": 2.2, "normal to the ab plane": "over 50"}, "hole_density_of_states_mass_mₑ": 6.0, "effective_density_of_valence_states_at_300_K_per_cm3": 3.7e+20, "distance_to_the_next_valence_band_of_its_spin_eV": 0.0}, "ground_state": {"method": "r²SCAN+U", "program": "dft", "energy_above_hull_meV_per_atom": 26, "magnetic_order": "antiferromagnetic"}, "notes_on_the_results": {"notes": ["Holes: 1.69 mₑ along b, 2.18 along a and 110 normal to the ab plane, with a harmonic mean of 2.83. Their density-of-states mass, with all bands and valleys, is 6.04 mₑ. At the edge's own wavevector, the next band of its spin lies 0.03 eV lower. Among the states within 0.1 eV of the edge, that vertical distance falls to zero.", "The gap of these bands, 1.12 eV, is well under HSE06's, 2.53, but HSE06 can overstate the gaps of such compounds, so either may be the nearer.", "The magnetic cell is twice as large as the crystal's primitive cell. That folds the bands, so the next band can be the same one, brought from another wavevector.", "The remaining notes are on the crystal's structure and ground state.", "Another structure of this formula, one from the Materials Project in space group P2_1/c too but with its atoms arranged differently, lies 16 meV per atom below the crystal."]}, "run_times": {"this_property": ["r²SCAN+U single point with band energies, 7 runs (40 atoms, 96 k-points, spin-polarised): from 49 s (bands at 1 k-point) to 13 min (bands at 320 k-points) on 16 vCPUs, summing to 38 min.", "BoltzTraP2, band interpolation and Boltzmann transport (40 atoms, 8 bands, 533 irreducible k-points): 19 s on 4 vCPUs (AMD EPYC).", "Together these used 10 vCPU-hours."]}}